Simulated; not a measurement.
{"material": "amorphous Si₈₉Y₁₁ oxide", "nominal_atomic_percent": {"O": 66.04, "Si": 30.22, "Y": 3.74}, "how_its_cells_were_made": "The learned potential PET-MAD-S 1.6 cooled 6 melts of about 101 atoms (starting temperature 4200 to 4500 K) at 92 to 99 K/ps, with its pressure corrected to DFT's, to 45% of their starting temperature, and then to 300 K in a few ps. VASP, in r²SCAN+rVV10 without spin, then relaxed each glass's atoms and volume at 0 K. Springs kept the hot anions from pairing. So fast a quench leaves more disorder than a real glass has, and the composition may really crystallise or unmix.", "cell": "Number 3 of 6. One cell's values scatter about the glass's.", "atoms_in_the_cell": {"O": 66, "Si": 30, "Y": 4}, "structure": {"method": "A learned potential's quench, last relaxed in r²SCAN+rVV10 by our DFT code.", "cubic_cell_side_angstrom": 11.223, "positions_angstrom": {"O": [[3.28, 7.78, 4.35], [9.77, 5.95, 5.07], [4.23, 2.57, 4.48], [9.05, 3.18, 3.84], [7.04, 8.94, 2.37], [8.03, 11.16, 0.44], [1.33, 1.06, 10.06], [10.97, 1.3, 3.75], [0.23, 8.32, 9.59], [3.78, 5.04, 8.94], [7.09, 5.77, 0.42], [9.54, 4.87, 0.86], [4.81, 7.74, 1.74], [0.93, 7.43, 0.72], [2.3, 4.99, 11.13], [10.84, 2.99, 1.82], [10.51, 8.12, 6.28], [1.95, 3.36, 8.17], [2.67, 7.35, 9.93], [9.28, 9.53, 8.8], [8.81, 0.09, 4.51], [1.95, 9.74, 10.91], [10.51, 2.81, 10.49], [6.41, 0.03, 5.42], [6.62, 2.31, 3.49], [8.34, 2.49, 0.83], [9.15, 7.06, 9.54], [11.19, 10.44, 7.16], [6.68, 6.41, 9.02], [10.83, 2.6, 6.99], [4.78, 6.08, 10.93], [5.24, 10.21, 0.84], [10.56, 0.32, 0.24], [7.85, 2.2, 6.01], [8.59, 0.04, 7.06], [10.18, 0.81, 8.91], [1.98, 3.06, 5.64], [8.4, 8.19, 4.64], [6.26, 6.85, 3.94], [4.66, 0.89, 2.57], [9.86, 10.41, 2.37], [0.17, 4.1, 3.98], [8.62, 4.72, 8.32], [1.86, 8.88, 6.22], [4.67, 3.57, 2.12], [4.28, 2.3, 8.89], [3.56, 5.18, 4.81], [9.58, 9.04, 0.13], [3.35, 0.69, 0.35], [2.81, 5.88, 2.51], [6.84, 4.47, 5.12], [3.32, 11.04, 9.09], [1.06, 6.4, 4.35], [6.47, 8.22, 11.01], [8.54, 6.85, 2.39], [8.14, 6.95, 6.95], [5.61, 11.12, 7.92], [4.38, 9.71, 5.75], [7.36, 4.58, 2.58], [4.15, 7.32, 6.73], [3.91, 0.9, 6.64], [4.25, 3.88, 6.79], [11.22, 10.03, 4.58], [7.73, 1.79, 9.61], [0.57, 4.99, 6.52], [5.91, 1.45, 0.3]], "Si": [[9.22, 7.33, 5.74], [8.19, 5.52, 1.57], [8.24, 6.23, 8.47], [5.11, 11.01, 6.32], [3.29, 5.87, 10.23], [0.95, 3.41, 6.88], [9.82, 10.77, 7.95], [10.23, 11.06, 3.81], [7.48, 3.58, 3.96], [1.47, 8.2, 10.65], [5.85, 8.79, 1.23], [10.99, 1.25, 10.23], [5.04, 2.37, 3.09], [7.5, 7.73, 3.36], [7.48, 1.4, 11.11], [7.88, 0.65, 5.7], [4.28, 0.8, 8.26], [9.73, 3.23, 0.64], [2.47, 11.19, 10.45], [3.4, 8.43, 5.86], [9.87, 8.47, 9.86], [9.45, 10.51, 0.82], [0.34, 9.36, 6.02], [3.55, 3.61, 8.26], [4.81, 0.51, 1.01], [2.66, 6.35, 4.02], [6.25, 6.69, 10.57], [10.54, 2.81, 3.43], [3.46, 3.6, 5.38], [0.05, 5.34, 5.05]], "Y": [[0.98, 5.49, 1.41], [5.06, 5.65, 2.12], [8.82, 2.63, 7.91], [5.74, 6.05, 5.99]]}}, "density": {"method": "The volume that VASP's r²SCAN+rVV10 gave after the learned potential's quench.", "known_error": "It was 4% from the measured density (root mean square) in 45 oxide glasses and dense films.", "g_per_cm3": 2.65}, "thermal_conductivity": {"method": "Calculated by the harmonic theory of Allen and Feldman, in r²SCAN+rVV10 without spin, by our plane-wave PAW DFT code. That relaxed the cell's atoms again at its volume, to 0.003 eV/Å, and found its force constants by perturbation theory, at 500 eV and Γ. They were interpolated to 4×4×4 wavevectors, with the long-ranged forces of the Born charges. A mode's diffusivity sums its couplings to the others by the heat flux, and we gave that sum's delta function a Gaussian's standard deviation of 1.5 meV, which is four spacings of the lower half of the modes. The modes have Bose–Einstein statistics, and the structure is frozen at every temperature. Anharmonicity, the long free paths of sound waves, any electrons' heat and a film's interfaces are left out.", "known_error": "It usually reads low, and it failed its check on films. For about 55 bulk oxide glasses at room temperature, it gave a median 0.8 of the measured value, and 0.65 to 1.1 for eight in ten. About a quarter of those were measured as diffusivities, which we multiplied by our own heat capacities. For 19 oxide and nitride films the median was 0.8 too, but that range was 0.5 to 1.6, and it predicted the changes between one laboratory's films no better than assuming none. In–Zn and In–Ga–Zn oxides read 0.45 to 0.75, and no oxide of Hf or Zr could be checked. Other temperatures are nearly unchecked, and the cold values can be much lower still, as Si₃N₄'s was at 100 K.", "at_300_k_w_per_m_k": 0.848, "along_x_y_and_z_at_300_k_w_per_m_k": [0.839, 0.88, 0.825], "by_temperature_w_per_m_k": {"100 K": 0.436, "150 K": 0.594, "200 K": 0.705, "250 K": 0.787, "300 K": 0.848, "400 K": 0.933, "500 K": 0.987, "600 K": 1.02}}, "dielectric_response": {"method": "Perturbation theory in r²SCAN+rVV10 by our DFT code, on a shifted 2×2×2 mesh, with the ions' part from the harmonic modes at Γ. One soft mode can dominate that part in a cell.", "known_error": "These weren't themselves checked against measurements. In 356 oxide cells both constants were a median 2% above those of a method in VASP, whose static constant erred by about 25% against measured oxides. That one was 1.6 to 1.8 times too high for five of nine films with much La or Zr, and only 0.4 to 0.6 of the four highest measured constants, those of Nb₂O₅, SrTa₂O₆, LaLuO₃ and a bismuth borate.", "electronic_dielectric_constant": 2.38, "static_dielectric_constant": 5.75, "mean_born_charges_e": {"O": -1.68, "Si": 3.23, "Y": 3.49}}, "run_times": ["r²SCAN+rVV10 relaxation, perturbation theory with a field and Allen–Feldman sums in our DFT code (100 atoms): 487 s on 16 vCPUs (Intel Xeon)."]}